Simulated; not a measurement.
{"formula": "ScZr5P6", "space_group": "C2/m", "property": "relaxed structure and formation energy", "method": {"name": "r²SCAN", "program": "dft", "known_error": "On compounds other than oxides and halides in our tests, it missed measured formation enthalpies by 0.06 eV per atom and volumes by 1.6% on average. Its competing phases and elements may have used any of our builds. Put on one zero, their energies agreed within 0.13 meV per atom in nine of ten, but about one magnetic run in fifty ended in another state."}, "notes": ["A learned potential took the relaxation's first steps, and DFT finished it. No distortion of lower symmetry was looked for, except any that an order of spins or orbitals brings, so the crystal may be unstable against one.", "The hull is built from a list of measured and predicted phases of these elements, in the same method. Most of those were relaxed by a learned potential and then loosely by DFT, which in a few left the potential's cell as it was.", "In our tests the cohesive energies of 22 transition metals missed by 0.4 eV per atom on average, and a compound carries its elements' errors in proportion.", "The states at the Fermi level are averaged over about 0.1 eV.", "A label such as Zr1 counts that element's sites, in the structure's order.", "The formation energy is relative to hcp Sc (ferromagnetic in r²SCAN, unlike the real metal; the moments lower that metal by about 40 meV per Sc atom), ω-Zr (lower in r²SCAN than its usual form) and black P (measured enthalpies usually start from red P or else from white P, which lies higher).", "Our list of phases has no other structure of this formula, so none was compared."], "values": {"formation_energy_eV_per_atom": -1.556, "energy_above_hull_meV_per_atom": 28, "cohesive_energy_eV_per_atom": 5.96, "band_gap_eV": 0.0, "states_at_fermi_level_per_eV_per_atom": 0.41, "unenhanced_sommerfeld_coefficient_mJ_per_K2_per_mol_of_atoms": 0.96, "density_g_per_cm3": 5.13, "volume_Å3_per_atom": 18.52, "magnetic_order": "none", "dimensions_of_bonding": 3, "is_polar": false, "nearest_neighbours_Å": {"Sc–P": 2.63, "Zr–P": 2.64}, "neighbours": {"Sc": "6 P (2 at 2.63 and 4 at 2.64 Å) and 12 Zr at 3.74 Å [ScP₆ octahedron]", "Zr1": "6 P (4 at 2.64 and 2 at 2.66 Å), 10 Zr (8 at 3.74 and 2 at 3.75 Å) and 2 Sc at 3.74 Å [ZrP₆ octahedron]", "Zr2": "6 P (2 at 2.64 and 4 at 2.65 Å), 9 Zr (7 at 3.74 and 2 at 3.75 Å) and 3 Sc at 3.74 Å [ZrP₆ octahedron]", "Zr3": "6 P (4 at 2.64 and 2 at 2.66 Å), 10 Zr (1 at 3.72, 4 at 3.74 and 5 at 3.75 Å) and 2 Sc at 3.74 Å [ZrP₆ octahedron]", "P1": "1 Sc at 2.63 Å and 5 Zr (4 at 2.64 and 1 at 2.66 Å)", "P2": "1 Sc at 2.64 Å and 5 Zr (2 at 2.64, 2 at 2.65 and 1 at 2.66 Å)"}, "lowest_mixture_of_other_formulas": [{"formula": "ZrP", "space_group": "P6_3/mmc", "share_of_atoms": 0.75, "formation_energy_eV_per_atom": -1.557, "structure_is_from": "the Materials Project"}, {"formula": "Sc2ZrP3", "space_group": "Pnma", "share_of_atoms": 0.25, "formation_energy_eV_per_atom": -1.663, "structure_is_from": "Alexandria"}], "energy_above_that_mixture_meV_per_atom": 28}, "structure": {"cell": {"a": 6.481, "b": 11.227, "c": 6.48, "beta": 109.46}, "sites": [["Sc", "2a", 0, 0, 0], ["Zr", "2d", 0, 0.5, 0.5], ["Zr", "4g", 0, 0.3333, 0], ["Zr", "4h", 0, 0.1657, 0.5], ["P", "4i", 0.249, 0, 0.7522], ["P", "8j", 0.2492, 0.1659, 0.2499]], "relaxed_in": "r²SCAN", "before_relaxation": {"source": "a calculated one from the Alexandria database", "space_group": "C2/m", "cell": {"a": 6.49, "b": 11.236, "c": 6.492, "beta": 109.53}, "sites": [["Sc", "2a", 0, 0, 0], ["Zr", "2d", 0, 0.5, 0.5], ["Zr", "4g", 0, 0.3329, 0], ["Zr", "4h", 0, 0.1665, 0.5], ["P", "4i", 0.2486, 0, 0.7523], ["P", "8j", 0.2487, 0.1655, 0.2494]]}}, "notes_on_the_results": {"notes": ["Through its 6 P, Sc shares edges with 12 Zr, and corners with 6 Zr. Through their 6 P, Zr1 and Zr3 each share edges with 2 Sc and 10 Zr, and corners with 2 Sc and 4 Zr (Zr–P–Zr 179 to 180°). Through its 6 P, Zr2 shares edges with 3 Sc and 9 Zr, and corners with 6 Zr (Zr–P–Zr 179 to 180°).", "No lower state came from starting with parallel spins."]}, "run_times": {"relaxation_and_ground_state": ["The learned potential PET-MAD, first guess at the structure, which DFT may not use (12 atoms): 10 s on 4 vCPUs (AMD EPYC).", "r²SCAN single point, 2 runs (12 atoms): 12 s (36 k-points, spin-polarised) and 14 s (160 k-points, light settings) on 4 vCPUs (AMD EPYC).", "r²SCAN single point, 3 runs (12 atoms): from 7 s (160 k-points, spin-polarised, light settings) to 16 s (8×8×8 k-mesh) on 16 vCPUs (AMD EPYC), summing to 32 s.", "r²SCAN relaxation (12 atoms, 192 k-points, 5 steps): 13 s on 16 vCPUs (AMD EPYC).", "r²SCAN single point with band energies (12 atoms, 6×6×6 k-mesh, bands at 282 k-points): 14 s on 16 vCPUs (AMD EPYC).", "Together these used 18 vCPU-minutes."]}}